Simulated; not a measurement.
{"formula": "Cs2LiAsO4", "space_group": "Cmc2_1", "property": "second-order optical susceptibility", "method": {"name": "r²SCAN perturbation theory to third order, for the electrons at low frequency with the ions held", "program": "The DFT code, with our own scripts for the figures over directions", "known_error": "In our tests on 17 crystals with gaps over 1.5 eV in r²SCAN, a main entry was typically 15% from the one measured with infrared light and at worst 3 times it, in NaNO₂, and small entries were far rougher."}, "notes": ["The response has local fields but no excitons, and keeps r²SCAN's own gap, which is about 4.8 eV on its k-mesh, though a mesh can miss the band edges.", "d is half of χ⁽²⁾, in Voigt's notation with x, y and z along a, b and c. Symmetry, and Kleinman's at low frequency, gives the entries that aren't listed, and all change sign in the inverted crystal.", "A powder's d is Kurtz and Perry's root mean square over orientations, which ignores phase matching. The largest d is a size, without its sign.", "Miller's ratio is the powder's d over the cube of the mean linear susceptibility.", "The remaining notes are on the crystal's structure and ground state.", "The gap in r²SCAN is typically 20 to 30% too narrow, by our tests."], "values": {"powder_d_pm_per_V": 1.1, "largest_d_with_pump_and_harmonic_polarised_alike_pm_per_V": 1.56, "light_polarised_for_that_d": "along c", "d_pm_per_V": {"d33": -1.56, "d31": 1.5, "d32": -0.49}, "refractive_indices_for_light_polarised": {"along a": 1.664, "along b": 1.656, "along c": 1.657}, "miller_ratio_pm_per_V": 0.204}, "structure": {"cell": {"a": 5.979, "b": 12.261, "c": 8.201}, "sites": [["Cs", "4a", 0, 0.0664, 0], ["Cs", "4a", 0, 0.3953, 0.1466], ["Li", "4a", 0, 0.2067, 0.4165], ["As", "4a", 0, 0.3017, 0.7023], ["O", "4a", 0, 0.1658, 0.6586], ["O", "4a", 0, 0.3619, 0.5152], ["O", "8b", 0.2321, 0.3383, 0.8073]], "relaxed_in": "r²SCAN", "starting_structure": "a measured one from the Crystallography Open Database"}, "ground_state": {"method": "r²SCAN", "program": "dft", "energy_above_hull_meV_per_atom": 0, "magnetic_order": "none"}, "run_times": {"this_property": ["r²SCAN DFPT Raman tensors and χ⁽²⁾ with their ground state (16 atoms, 18 k-points, 48-point k-mesh for the density and further k-points of its own for the field's response): 63 s on 16 vCPUs (AMD EPYC)."]}}